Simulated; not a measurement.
{"formula": "CoAuF5", "space_group": "C2/c", "property": "band gap and magnetic moments under pressure", "method": {"name": "r²SCAN+U (U = 2.3 eV on Co), from cells of slightly less and more volume with the shape and atoms relaxed, at 0 K", "program": "dft", "known_error": "In our tests of r²SCAN on nine mostly stiff crystals without moments, the gap's dE/d ln V was on average 1.0 eV from the measured one and its dE/dP 7 meV per GPa, though a soft crystal's error per GPa can be many times that, and those tests say nothing of a magnet's slopes."}, "notes": ["The slopes leave out spin–orbit coupling, which can change them.", "The remaining notes are on the crystal's structure and ground state.", "In our tests on five chlorides and bromides, the gap in r²SCAN with a U was up to 1.5 eV too narrow. We have tested no fluoride, whose gap may be several eV too narrow.", "r²SCAN+U can choose the wrong magnetic order, or give one to a crystal that really has none."], "caution": "Some of these results are doubtful; see the notes after them.", "values": {"gap_slope_with_pressure_meV_per_GPa": -3.4, "gap_slope_with_log_volume_eV": 0.11, "least_direct_gap_slope_with_log_volume_eV": -0.13, "log_moment_slope_with_log_volume": -0.02, "hydrostatic_bulk_modulus_GPa": 32.5}, "structure": {"cell": {"a": 7.234, "b": 7.586, "c": 7.631, "beta": 109.59}, "sites": [["Co", "4a", 0, 0, 0], ["Au", "4b", 0, 0.5, 0], ["F", "4e", 0, 0.0536, 0.25], ["F", "8f", 0.0487, 0.2568, 0.9499], ["F", "8f", 0.2034, 0.4355, 0.3969]], "relaxed_in": "r²SCAN+U (U = 2.3 eV on Co)", "starting_structure": "a guess, made by putting other elements into another crystal's structure, and relaxing or resizing it with learned potentials"}, "ground_state": {"method": "r²SCAN+U", "program": "dft", "energy_above_hull_meV_per_atom": 17, "band_gap_eV": 1.19, "band_gap_with_spin_orbit_eV": 1.23, "magnetic_order": "antiferromagnetic"}, "notes_on_the_results": {"notes": ["With 2% less and more volume (steps of 0.02 in ln V), and the shape and atoms relaxed, in the same magnetic order, the pressure changes by +0.69 and −0.61 GPa, which is a bulk modulus of 32.5 GPa. Each 1% of volume changes a by 0.34%, b by 0.34% and c by 0.21%, and the angles too.", "The r²SCAN+U gap changes by −2 meV when squeezed and by +2 meV when stretched, so dE/d ln V is 0.11 eV and dE/dP is −3.4 meV per GPa.", "The least direct gap changes by +3 meV when squeezed and by −2 meV when stretched, so its dE/d ln V is −0.13 eV and its dE/dP is 3.9 meV per GPa.", "The integral of the spin density's size, which is 0.43 μB per atom, changes by +0.04% when squeezed and by −0.04% when stretched, so d ln m/d ln V is −0.02.", "In this method a strain lowers the structure's energy, so it is mechanically unstable, and these results are for it with its symmetry kept.", "A slope of under 1 eV in the volume is within the method's error, so even its sign is unsure."]}, "run_times": {"this_property": ["r²SCAN+U relaxation in a fixed cell, 9 runs (14 atoms, 192 k-points, spin-polarised): from 40 s (2 steps) to 96 s (5 steps) on 16 vCPUs (AMD EPYC), summing to 8.9 min.", "r²SCAN+U single point with band energies, 3 runs (14 atoms, 192 k-points, spin-polarised): from 25 s (bands at 77 k-points) to 32 s (bands at 76 k-points) on 16 vCPUs (AMD EPYC), summing to 86 s.", "Together these used 2.8 vCPU-hours."]}}